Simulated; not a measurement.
{"formula": "Ca4Al6O13", "space_group": "I-43m", "property": "point defect", "of": {"defect": "Ca vacancy"}, "method": {"name": "r²SCAN supercell at one k-point, searched from several starting structures in PBEsol, corrected for its size, and set against HSE06's band edges", "program": "VASP 6.6.1, with our DFT code for the band edges and the permittivity, and pydefect 0.10.1 for the correction", "known_error": "This sort of defect wasn't checked systematically, but donors' levels deeper than 0.1 eV were 0.4 eV from measured ones on average, and anion vacancies' 0.6 eV; formation energies were 0.5 eV off for Schottky and Frenkel pairs, nearly all in halides, and a like calculation of neutral oxygen vacancies was 0.8 eV off."}, "notes": ["Each charge's spin was chosen at a k-point that splits degenerate levels, and in PBEsol unless another came close there, so a higher one may be the true one.", "The remaining notes are on the crystal's structure and ground state.", "The gap in r²SCAN is typically 20 to 30% too narrow, by our tests."], "caution": "Some of these results are doubtful; see the notes after them.", "values": {"stable_charges": null, "transition_levels": null, "formation_energy_with_fermi_level_at_valence_band_top_eV": null, "formation_energy_with_fermi_level_in_mid_gap_eV": null}, "structure": {"cell": {"a": 8.795}, "sites": [["Ca", "8c", 0.1538, 0.1538, 0.1538], ["Al", "12d", 0.25, 0.5, 0], ["O", "2a", 0, 0, 0], ["O", "24g", 0.1397, 0.1397, 0.4101]], "relaxed_in": "r²SCAN", "starting_structure": "a calculated one from the Materials Project"}, "ground_state": {"method": "r²SCAN", "program": "our DFT code", "energy_above_hull_meV_per_atom": 38, "magnetic_order": "none"}, "notes_on_the_results": {"notes": ["Charges from +4 to −2 were calculated, in a supercell of 92 atoms whose images lie 12.4 Å apart. There, at one mean-value k-point, away from Γ, VASP relaxed 31 defect structures with PBEsol, and then, with r²SCAN, the best at each charge that the defect held. A relaxation stops, often at its first step in the second functional, once it is predicted to gain under 4 meV more in the first or 8 meV in the second, and that gain is counted. One that runs out of steps may have up to 50 meV left. The size correction (after Kumagai and Oba) uses a static permittivity of 6.4.", "The band edges are HSE06's, by our DFT code, 5.6 eV apart. Aligned by the mean electrostatic potential, HSE06's valence-band top lies 0.78 eV below r²SCAN's, and its conduction-band bottom 0.28 eV above r²SCAN's, whose gap is 4.50 eV with the supercell's settings. Unless it is said below, a deep level stays put while those edges move, so its depth changes by that edge's shift.", "The defect's levels aren't settled, since at a charge of +4, +2, +1 and −1 a run didn't finish or didn't settle.", "The study goes on without counting those runs of the defect, so none of the numbers below is settled. That leaves no calculated state at a charge of +4, though one there may be stable. It may lie far lower, so any formation energy below may be far too high, and any charge beyond those that were calculated is a guess. As the Fermi level rises through the gap, the defect's charge goes from +1 to −1, then −2. (+1/−1) isn't settled: it comes out 0.82 eV above the valence-band top and 4.74 eV below the conduction-band bottom, but would move towards the trapped hole's level by as much as that one is too deep, divided by its change of charge. The crossing (+1/−2) doesn't depend on that, and lies 1.65 eV above the valence-band top. (−1/−2) lies 3.31 eV above the valence-band top and 2.25 eV below the conduction-band bottom: its hole traps itself on a single O (one with 3 Ca neighbours). That comes from the closed shell's own orbital, counted from the band edge, which avoids the self-interaction that spreads such a carrier. This level moves with that edge, so HSE06's shift is no part of its depth.", "At a charge of −2, its 4 nearest O (at first 2.26 to 2.34 Å away) move by 0.1 to 0.6 Å outwards. At a charge of +1, with three unpaired electrons and 77% of the atoms' spin on four O, its 4 nearest O (at first 2.26 to 2.34 Å away) move by 0.1 to 0.6 Å outwards. At a charge of −1 the defect has the trapped hole. 94% of its orbital is on one O. The O's 3 bonds to Ca, of 2.17 Å, lengthen by 0.18 Å.", "Formation energy, not settled: 2.92 eV with the Fermi level in mid-gap (4.06 eV at the valence-band top and −2.11 eV at the conduction-band bottom), under the conditions of growth that favour the defect most, with a chemical potential, counted from the element at 0 K, of −5.39 eV for Ca, in equilibrium with O₂ gas at 1000 K and 1 bar, solid Ca₅Al₆O₁₄ from the Materials Project and solid CaAl₂O₄ from the Materials Project. Under the conditions that favour it least, it costs 4.45 eV more. Where the energy is below zero, the defect would form until it had moved the Fermi level. These energies put the crystal 38 meV per atom above its competing phases of other formulas, so it is taken as level with them, which narrows the chemical potentials' range or fixes them.", "At a charge of −1 the defect can capture an electron from the conduction-band bottom, which frees 2.25 eV. Its luminescence isn't settled, since its levels aren't, so these numbers are only for information. The atoms then move, by 2.0 amu^½ Å in mass-weighted distance, and give 1.02 eV to phonons, so the emission peaks at 1.23 eV. Of that relaxation, 0.35 eV is the correction for the cell's size, mostly for the ions' polarisation beyond it. The motion and its forces are only those within the cell. By the forces that set off that motion, the phonons' mean energy is 49 meV, and so the Huang–Rhys factor is 21. That makes the band 0.52 eV wide at half its height in the cold, and 0.61 eV at 300 K. The two states' parabolas cross 0.37 eV up, which is the classical barrier to capture without light. Any error in HSE06's gap passes into these energies.", "At a charge of +4, +3, +2 and +1 at least one starting structure didn't settle, or rearranged the whole cell, and is left out. At a charge of 0 or above, the vacancy's holes can bond the anions around it in many ways. So further starting structures brought those anions together, or moved one towards the empty site. The most promising new structures, if any, were also relaxed in r²SCAN, and count where it finds them clearly lower. A still lower one isn't ruled out.", "The remaining notes are on the crystal's structure and ground state.", "Learned potentials relaxed some other structures of this formula and put them higher, and DFT didn't calculate them, so one may still be lower."]}, "run_times": {"this_property": ["Our DFT code, r²SCAN single point (23 atoms, 3×3×3 k-mesh): 8 s on 4 vCPUs (AMD EPYC).", "Our DFT code, HSE06 single point with band energies (23 atoms, 3×3×3 k-mesh, bands at 1 k-point): 30 s on 16 vCPUs (AMD EPYC).", "Our DFT code, r²SCAN single point with band energies (23 atoms, 4×4×4 k-mesh, bands at 4 k-points): 10 s on 4 vCPUs (AMD EPYC).", "Our DFT code, r²SCAN DFPT Γ-point phonons, permittivity and Born charges with their ground state (23 atoms, 3×3×3 k-mesh, further k-points of its own for the field's response): 35 s on 16 vCPUs (AMD EPYC).", "pydefect, finite-size charge corrections, 22 runs: 2 to 3 s each on 4 vCPUs, summing to 48 s.", "Its runs, timed or not, include those on the perfect crystal, and any on an element, but not those behind its hull of competing phases."]}}